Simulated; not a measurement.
{"formula": "Ca3VN3", "space_group": "Cmcm", "property": "point defect", "of": {"defect": "C on N's site", "site": ["N", "8g", 0.1928, 0.6241, 0.25]}, "method": {"name": "r²SCAN supercell at one k-point, searched from several starting structures in PBEsol, corrected for its size, and set against HSE06's band edges", "program": "VASP 6.6.1, with our DFT code for the band edges and the permittivity, and pydefect 0.10.1 for the correction", "known_error": "Twenty-four acceptors' levels were 0.26 eV from measured ones on average, and mostly too deep; formation energies were 0.5 eV off for Schottky and Frenkel pairs, nearly all in halides, and a like calculation of neutral oxygen vacancies was 0.8 eV off."}, "notes": ["Charges from +1 to −1 were calculated, in a supercell of 56 atoms whose images lie 9.9 Å apart. There, at one mean-value k-point, away from Γ, VASP relaxed nine defect structures with PBEsol, and then, with r²SCAN, the best at each charge that the defect held. A relaxation stops, often at its first step in the second functional, once it is predicted to gain under 4 meV more in the first or 8 meV in the second, and that gain is counted. One that runs out of steps may have up to 50 meV left. The size correction (after Kumagai and Oba) uses a static permittivity of 14 to 20 by axis. Of two sites it is on the one that is lowest at a charge of −1, by 0.00 eV in PBEsol. Its other charges were started only there, and on another site its levels may differ.", "N₂ is taken as no richer than at 1000 K and 1 bar, and all else is at 0 K.", "Only the nearest neighbours are listed, so longer bonds may be left out."], "caution": "Some of these results are doubtful; see the notes after them.", "values": {"host_band_gap_eV": 1.88, "stable_charges": [0, -1], "transition_levels": [{"charges": "0/-1", "above_valence_band_eV": 0.79, "below_conduction_band_eV": 1.09}], "formation_energy_with_fermi_level_at_valence_band_top_eV": {"0": 1.34, "-1": 2.14}, "formation_energy_with_fermi_level_in_mid_gap_eV": 1.2, "growth_for_these_energies": {"favours_the_defect": "most", "chemical_potentials_from_elements_at_0_K_eV": {"C": -0.45, "N": -2.65}, "in_equilibrium_with": ["solid Ca₂C₃ from our own calculations", "solid V₆C₅ from the Materials Project", "solid Ca₂N from the Materials Project"]}, "unpaired_electrons": {"0": 1, "-1": 0}, "capture_of_a_carrier": {"charge_before": 0, "captures": "electron", "zero_phonon_line_eV": 1.09, "relaxation_energy_eV": 0.31, "mean_phonon_energy_meV": 60, "huang_rhys_factor": 5.2, "classical_barrier_to_nonradiative_capture_eV": 0.48, "emission_peak_if_radiative_eV": 0.78, "emission_width_at_300_K_eV": 0.36}}, "structure": {"cell": {"a": 8.49, "b": 10.329, "c": 5.053}, "sites": [["Ca", "4c", 0, 0.1083, 0.25], ["Ca", "8g", 0.2138, 0.3848, 0.25], ["V", "4c", 0, 0.6973, 0.25], ["N", "4c", 0, 0.8728, 0.25], ["N", "8g", 0.1928, 0.6241, 0.25]], "relaxed_in": "r²SCAN", "starting_structure": "a measured one from the Crystallography Open Database"}, "ground_state": {"method": "r²SCAN", "program": "our DFT code", "energy_above_hull_meV_per_atom": 0, "magnetic_order": "none"}, "notes_on_the_results": {"notes": ["Aligned by the mean electrostatic potential, HSE06's valence-band top lies 0.51 eV below r²SCAN's, and its conduction-band bottom 0.31 eV above r²SCAN's, whose gap is 1.06 eV with the supercell's settings. Unless it is said below, a deep level stays put while those edges move, so its depth changes by that edge's shift.", "At a charge of −1, it has 1 V at 1.85 Å, where N had 1 V at 1.80 Å. At a charge of 0, with one unpaired electron and 73% of the atoms' spin on one V, it has 1 V at 1.83 Å, where N had 1 V at 1.80 Å.", "At a charge of 0 the defect can capture an electron from the conduction-band bottom, which frees 1.09 eV. The atoms then move, by 0.9 amu^½ Å in mass-weighted distance, and give 0.31 eV to phonons, so the emission peaks at 0.78 eV. Of that relaxation, 0.16 eV is the correction for the cell's size, mostly for the ions' polarisation beyond it. The motion and its forces are only those within the cell. By the forces that set off that motion, the phonons' mean energy is 60 meV, and so the Huang–Rhys factor is 5.2. That makes the band 0.32 eV wide at half its height in the cold, and 0.36 eV at 300 K. The two states' parabolas cross 0.48 eV up, which is the classical barrier to capture without light. Any error in HSE06's gap passes into these energies. Stiff modes rule the phonons' mean energy, so the Huang–Rhys factor is a lower bound. In our tests in GaN, this method's emission peaks were 0.15 to 0.9 eV too low.", "With the Fermi level at the valence-band top, the formation energy is 2.58 eV at a charge of +1. By these runs that charge is never stable, and in a larger cell the defect may not keep it.", "The remaining notes are on the crystal's structure and ground state.", "At its size, the gap in r²SCAN is typically 20 to 40% too narrow, by our tests, and can be under half the real one."]}, "run_times": {"this_property": ["Our DFT code, r²SCAN single point (14 atoms, 48 k-points): 7 s on 4 vCPUs (AMD EPYC).", "Our DFT code, HSE06 single point with band energies (14 atoms, 64 k-points, bands at 2 k-points): 77 s on 16 vCPUs (AMD EPYC).", "Our DFT code, r²SCAN single point with band energies (14 atoms, 90 k-points, bands at 4 k-points): 14 s on 4 vCPUs (AMD EPYC).", "Our DFT code, r²SCAN DFPT Γ-point phonons, permittivity and Born charges with their ground state (14 atoms, 90 k-points, 432-point k-mesh for the density and further k-points of its own for the field's response): 1.8 min on 16 vCPUs (AMD EPYC).", "pydefect, finite-size charge corrections, 15 runs: 2 to 4 s each on 4 vCPUs, summing to 37 s.", "Its runs, timed or not, include those on the perfect crystal, and any on an element, but not those behind its hull of competing phases."]}}